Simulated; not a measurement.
{"formula": "MgRh2O4", "space_group": "Fd-3m", "property": "Seebeck coefficient against doping and temperature", "of": {"carriers": "electrons"}, "method": {"name": "Boltzmann equation at a constant relaxation time, on HSE06's bands with spin–orbit coupling, as our own script fitted them to its levels and r²SCAN's", "program": "The DFT code and BoltzTraP2 26.3.1"}, "notes": ["BoltzTraP2 interpolated the bands from 51 k-points that symmetry leaves distinct, and misses further points near the edges by about 1 meV.", "Each mass is that of one parabolic band with as many electrons and the same conductivity or Seebeck coefficient.", "While one sign of carrier conducts, the coefficient depends on how the relaxation time changes with energy, and not on its length. The second set of values has scattering in proportion to the density of states, which in doped crystals missed measurements by more, nearly always falling short, and sometimes had the wrong sign.", "Doping only moves the Fermi level in the static crystal's bands, which is crude at 10²¹ per cm³. Phonon drag and polarons are left out, and whether the crystal can be so doped or so heated isn't calculated.", "The remaining notes are on the crystal's structure and ground state.", "In our tests on compounds of Rh, Ir, Pd, Pt or Au with oxygen or a halogen, the gap in r²SCAN was typically 30 to 50% narrower than HSE06's, which may itself be too wide."], "caution": "Some of these results are doubtful; see the notes after them.", "values": {"net_doping_per_cm3": [1e+18, 1e+19, 1e+20, 1e+21], "seebeck_coefficient_microvolt_per_K": {"300 K": [-588, -390, -201, -63], "600 K": [-679, -481, -286, -116], "900 K": [-733, -535, -338, -156]}, "seebeck_coefficient_with_scattering_by_density_of_states_microvolt_per_K": {"300 K": [-536, -339, -156, -34], "600 K": [-625, -427, -234, -70], "900 K": [-676, -477, -281, -102]}, "conductivity_over_relaxation_time_1e18_per_ohm_m_s": {"300 K": [0.044, 0.44, 4.3, 39], "600 K": [0.041, 0.41, 4.1, 37], "900 K": [0.038, 0.38, 3.8, 35]}, "fermi_level_above_the_conduction_band_bottom_eV": {"300 K": [-0.11, -0.05, 0.02, 0.16], "600 K": [-0.28, -0.16, -0.04, 0.15], "900 K": [-0.47, -0.29, -0.11, 0.12]}, "conductivity_mass_in_electron_masses": {"300 K": [0.65, 0.65, 0.65, 0.72], "600 K": [0.69, 0.69, 0.69, 0.75], "900 K": [0.74, 0.75, 0.75, 0.81]}, "seebeck_mass_in_electron_masses": {"300 K": [2.1, 2.1, 2.1, 2.1], "600 K": [2.1, 2.1, 2.1, 2.2], "900 K": [2.1, 2.1, 2.1, 2.2]}, "highest_power_factor_over_relaxation_time_1e10_W_per_m_K2_s": {"300 K": 19, "600 K": 51, "900 K": 85}, "doping_at_that_power_factor_per_cm3": {"300 K": 3e+20, "600 K": 7e+20, "900 K": 1e+21}, "seebeck_coefficient_at_that_power_factor_microvolt_per_K": {"300 K": -135, "600 K": -140, "900 K": -156}, "gap_of_these_bands_eV": 3.12}, "structure": {"origin_choice": 2, "cell": {"a": 8.548}, "sites": [["Mg", "8a", 0.125, 0.125, 0.125], ["Rh", "16d", 0.5, 0.5, 0.5], ["O", "32e", 0.26, 0.26, 0.26]], "relaxed_in": "r²SCAN", "starting_structure": "a measured one from the Crystallography Open Database"}, "ground_state": {"method": "r²SCAN", "program": "dft", "energy_above_hull_meV_per_atom": 0, "magnetic_order": "none"}, "notes_on_the_results": {"notes": ["The bands are r²SCAN's, corrected by a fit to HSE06's own levels at 34 k-points. Near the edges the fit misses a point that is left out of it by about 5 meV, on average.", "The bands have a gap of 3.12 eV, against a gap of 1.59 eV in r²SCAN with spin–orbit coupling.", "Within 0.3 eV of their bottom, the conduction bands have minima at X (3 valleys, shared by 2 bands). Valleys with a barrier of under 15 meV between them count as one.", "The highest power factor is sought among the dopings of 10¹⁷ to 10²¹ per cm³ that give the coefficient the carriers' own sign, and leave the Fermi level within 0.5 eV of the gap. At 900 K it is still rising at one of those limits.", "The remaining notes are on the crystal's structure and ground state.", "Learned potentials relaxed some other structures of this formula and put them higher, and DFT didn't calculate them, so one may still be lower."], "on_the_method": {"known_error": "In our only tests with gaps over 1 eV in r²SCAN, on three oxides and TiCoSb, whose gaps reach 2.2 eV, it fell short of all 14 measured coefficients, typically by a third."}}, "run_times": {"this_property": ["r²SCAN+SOC single point with band energies, 3 runs (14 atoms, 4×4×4 k-mesh): from 9 s (bands at 16 k-points) to 11 s (bands at 40 k-points) on 16 vCPUs (AMD EPYC), summing to 30 s.", "r²SCAN+SOC single point with band energies (14 atoms, 4×4×4 k-mesh, bands at 4 k-points): 13 s on 4 vCPUs (AMD EPYC).", "Gaussian-process model of a hybrid's correction to the bands, 3 runs: 1 s each on 4 vCPUs (AMD EPYC), summing to 3 s.", "HSE06+SOC single point with band energies, 2 runs (14 atoms, 3×3×3 k-mesh, light settings): 81 s (bands at 12 k-points) and 93 s (bands at 18 k-points) on 16 vCPUs (AMD EPYC).", "BoltzTraP2, band interpolation and Boltzmann transport (14 atoms, 16 bands, 51 irreducible k-points): 7 s on 4 vCPUs (AMD EPYC).", "BoltzTraP2, band interpolation and search for valleys (14 atoms, 16 bands, 51 irreducible k-points): 2 s on 4 vCPUs (AMD EPYC).", "Together these used 56 vCPU-minutes."]}}